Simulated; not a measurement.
{"formula": "AgPt2O6", "space_group": "P-31m", "property": "electric field gradients and quadrupole couplings", "method": {"name": "r²SCAN", "program": "dft", "known_error": "In our tests on 74 crystals, none a known magnet or with a U, 83 quadrupole couplings lay typically 10% from the measured ones, but small ones can be far off, and in four salts with nearly degenerate d orbitals Fe's Mössbauer splittings were mostly 1.6 to 3 times too large."}, "notes": ["The gradients are for atoms at rest. Vzz is the tensor's principal value of largest size. A coupling is the size of eQVzz/h, for the isotope's tabulated quadrupole moment Q (Stone, IAEA, INDC(NDS)-0833, 2021).", "Spin–orbit coupling is left out, which can move the gradients at and beside Pt. In our tests it moved some heavy elements' by next to nothing, and Bi's in Bi₂Se₃ by over half.", "The gradients are those of the magnetic state, whose order, uneven filling of the orbitals or slight distortion can give a site a gradient or an asymmetry that the structure's symmetry forbids. Where it makes a site's atoms differ, the largest is given. An NQR line leaves out the hyperfine field of that order, which would split it.", "The remaining notes are on the crystal's structure and ground state.", "Without a U, r²SCAN can turn an insulating oxide or halide with moments into a metal.", "r²SCAN can give a metal moments that are too large, or that the real one lacks, and can choose the wrong order."], "caution": "Some of these results are doubtful; see the notes after them.", "values": {"sites": {"Ag": {"Vzz_1e21_V_per_m2": 2.73, "asymmetry": 0.0}, "Pt": {"Vzz_1e21_V_per_m2": null}, "O": {"Vzz_1e21_V_per_m2": -12.2, "asymmetry": 0.02, "Vzz_axis": "at 79° to its shortest bond (to Pt)", "isotope": "17O", "quadrupole_coupling_size_MHz": 7.55, "highest_NQR_line_MHz": 2.26}}}, "structure": {"cell": {"a": 5.216, "c": 4.495}, "sites": [["Ag", "1a", 0, 0, 0], ["Pt", "2d", "1/3", "2/3", 0.5], ["O", "6k", 0.367, 0, 0.2613]], "relaxed_in": "r²SCAN", "starting_structure": "a calculated one from the Alexandria database"}, "ground_state": {"method": "r²SCAN", "program": "dft", "energy_above_hull_meV_per_atom": 107, "magnetic_order": "antiferromagnetic"}, "notes_on_the_results": {"notes": ["In 10²¹ V/m², Vzz comes out as −7.01 (asymmetry 0.00) at Pt. That isn't given as a value, since it's what is left of large parts that cancel, on which our codes have disagreed.", "Among the atoms of O, Vzz lies along 3 different directions.", "By Löwdin's projections, O's p orbital along the axis of Vzz holds 1.78 electrons, and the two across it 1.52 each on average. These counts move charge from anions to cations, so they compare only between sites with like neighbours, and to about 0.03 electron. In our tests such counts followed large changes of a gradient, but not always those of about 10%.", "At Ag, a coarser mesh of k-points may change the gradient by up to a quarter, or by 0.04 × 10²¹ V/m² where it is small."]}, "run_times": {"this_property": ["r²SCAN single point with electric field gradients, 2 runs (18 atoms, spin-polarised): 23 s (600 k-points) and 35 s (1,008 k-points) on 16 vCPUs (AMD EPYC).", "r²SCAN single point (18 atoms, 600 k-points, spin-polarised): 30 s on 16 vCPUs (AMD EPYC).", "Together these used 23 vCPU-minutes."]}}